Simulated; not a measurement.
{"formula": "Zr4PdN2", "space_group": "Cmcm", "property": "Bader charges", "method": {"name": "r²SCAN, with Bader's analysis of the density", "program": "our DFT code", "known_error": "In our tests on over 100 crystals, our DFT code's and VASP's mean charges of an element differed by 0.01 e in the median, and by about 0.3 e at most, in perchlorates, where our DFT code's match a calculation with all the electrons."}, "notes": ["Sites are numbered by element in the order of the structure's list, and are given only where an element's atoms differ by 0.05 e or more.", "A Bader charge is not an oxidation state: in a salt it's usually smaller, and in an alloy it also counts how the atoms share the space.", "Our own script averages the atoms' charges, and gives any maximum of the density on a bond between two like atoms of a non-metal or metalloid to those atoms.", "Electrons between the atoms, as in an electride, count as an atom's unless the density has a maximum there."], "structure": {"cell": {"a": 3.333, "b": 11.153, "c": 11.839}, "sites": [["Zr", "4a", 0, 0, 0], ["Zr", "4c", 0, 0.4244, 0.25], ["Zr", "8f", 0, 0.2626, 0.6064], ["Pd", "4c", 0, 0.1123, 0.25], ["N", "8f", 0, 0.3668, 0.0606]], "relaxed_in": "r²SCAN", "starting_structure": "a calculated one from the Alexandria database"}, "values": {"mean_charges_e": {"Zr": 1.53, "Pd": -2.15, "N": -1.97}, "charges_of_unlike_sites_e": {"Zr1": 1.71, "Zr2": 1.18, "Zr3": 1.61}, "mean_basin_volumes_Å3": {"Zr": 14.5, "Pd": 25.9, "N": 13.2}}, "ground_state": {"method": "r²SCAN", "program": "our DFT code", "energy_above_hull_meV_per_atom": 26, "magnetic_order": "none"}, "run_times": {"this_property": ["Our DFT code, r²SCAN single point with Bader charges (14 atoms, 450 k-points): 13 s on 16 vCPUs (AMD EPYC)."]}}